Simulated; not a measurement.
{"formula": "SrCaMg2In4", "space_group": "R-3m", "property": "relaxed structure and formation energy", "method": {"name": "r²SCAN", "program": "dft", "known_error": "On alloys and other crystals with few anions or none in our tests, it missed measured formation enthalpies by 0.05 eV per atom and volumes by 1.5% on average. Its competing phases and elements may have used any of our builds. Put on one zero, their energies agreed within 0.13 meV per atom in nine of ten, but about one magnetic run in fifty ended in another state."}, "notes": ["The hull is built from a list of measured and predicted phases of these elements, in the same method. Most of those were relaxed by a learned potential and then loosely by DFT, which in a few left the potential's cell as it was.", "The states at the Fermi level are averaged over about 0.1 eV.", "A label such as In1 counts that element's sites, in the structure's order.", "The formation energy is relative to fcc Sr (ferromagnetic in r²SCAN, unlike the real metal; the moments lower that metal by about 8 meV per Sr atom), fcc Ca, hcp Mg and tetragonal In.", "Our list of phases has no other structure of this formula, so none was compared."], "caution": "Some of these results are doubtful; see the notes after them.", "structure": {"cell": {"a": 4.917, "c": 32.425}, "sites": [["Sr", "3a", 0, 0, 0], ["Ca", "3b", 0, 0, 0.5], ["Mg", "6c", 0, 0, 0.2394], ["In", "6c", 0, 0, 0.1169], ["In", "6c", 0, 0, 0.3962]], "relaxed_in": "r²SCAN", "before_relaxation": {"source": "a calculated one from the Alexandria database", "space_group": "R-3m", "cell": {"a": 5.337, "c": 26.15}, "sites": [["Sr", "3a", 0, 0, 0], ["Ca", "3b", 0, 0, 0.5], ["Mg", "6c", 0, 0, 0.2497], ["In", "6c", 0, 0, 0.1271], ["In", "6c", 0, 0, 0.3781]]}}, "values": {"formation_energy_eV_per_atom": -0.374, "energy_above_hull_meV_per_atom": 87, "cohesive_energy_eV_per_atom": 2.49, "band_gap_eV": 0.0, "states_at_fermi_level_per_eV_per_atom": 0.33, "unenhanced_sommerfeld_coefficient_mJ_per_K2_per_mol_of_atoms": 0.79, "density_g_per_cm3": 4.66, "volume_Å3_per_atom": 28.29, "magnetic_order": "none", "dimensions_of_bonding": 3, "is_polar": false, "nearest_neighbours_Å": {"Mg–In": 2.94, "Ca–In": 3.27, "Sr–In": 3.49}, "neighbours": {"Sr": "8 In (6 at 3.49 and 2 at 3.79 Å)", "Ca": "8 In (6 at 3.27 and 2 at 3.37 Å) and 6 Mg at 3.69 Å", "Mg": "6 In (3 at 2.94 and 3 at 3.01 Å) and 3 Ca at 3.69 Å", "In1": "3 Mg at 2.94 Å, 3 Ca at 3.27 Å, 3 In at 3.34 Å and 1 Sr at 3.79 Å", "In2": "3 Mg at 3.01 Å, 3 In at 3.34 Å, 1 Ca at 3.37 Å and 3 Sr at 3.49 Å"}, "lowest_mixture_of_other_formulas": [{"formula": "SrMg2In2", "space_group": "I4/mmm", "share_of_atoms": 0.625, "formation_energy_eV_per_atom": -0.382, "structure_is_from": "the Materials Project"}, {"formula": "CaIn2", "space_group": "P6_3/mmc", "share_of_atoms": 0.375, "formation_energy_eV_per_atom": -0.594, "structure_is_from": "the Materials Project"}], "energy_above_that_mixture_meV_per_atom": 87}, "notes_on_the_results": {"notes": ["DFT reaches this structure both by itself and after a learned potential has taken the relaxation's first steps. No distortion of lower symmetry was looked for, except any that an order of spins or orbitals brings, so the crystal may be unstable against one.", "The crystal's relaxation moved far from the starting structure.", "No moments survive from a start with parallel spins."]}, "run_times": {"relaxation_and_ground_state": ["The learned potential PET-MAD, first guess at the structure, which DFT may not use (8 atoms): 12 s on 4 vCPUs (AMD EPYC).", "r²SCAN single point, 5 runs (8 atoms): from 8 s (196 k-points, light settings) to 15 s (400 k-points) on 4 vCPUs (AMD EPYC), summing to 56 s.", "r²SCAN relaxation (8 atoms, 242 k-points, 6 steps): 10 s on 16 vCPUs (AMD EPYC).", "r²SCAN relaxation, 2 runs (8 atoms): 9 s (100 k-points, 2 steps) and 18 s (64 k-points, 10 steps) on 4 vCPUs (AMD EPYC).", "r²SCAN single point with band energies (8 atoms, 256 k-points, bands at 104 k-points): 12 s on 16 vCPUs (AMD EPYC).", "Together these used 12 vCPU-minutes."]}}